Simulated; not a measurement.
{"property": "core-level binding energies and their shifts (XPS)", "surface": "dried amorphous SiO₂, with strained, exposed Si and 1.4 free OH per nm²", "species": "SiF4 (silicon tetrafluoride), after a reaction on the surface. It is split into F3Si (bonded to the surface's O) and F (bonded to the surface's Si). Within the adsorbate 1 Si–F bond opened. Within the slab 1 Si–O bond opened.", "series": ["Core levels of the products of the adsorption of the compounds SiX4 on dried amorphous SiO₂, with strained, exposed Si and 1.4 free OH per nm², changing the ligands", "Core levels of the products of the adsorption of the compounds MF4 on dried amorphous SiO₂, with strained, exposed Si and 1.4 free OH per nm², changing the central atom M", "Core levels of the products of the adsorption of SiF4 on amorphous SiO₂, changing how the surface is ended"], "slab": "The slab was cut from a glass that the learned potential PET-MAD-S 1.6 quenched from the melt, and that r²SCAN+rVV10 relaxed to zero stress. Its lower part is held, and the cut bonds there are capped with H or OH. That potential chose which silanols to condense, and annealed the top, and r²SCAN+rVV10 then chose among several forms. Here its cell has 58 O, 30 Si, 8 H and 4 F in all, on 1.45 nm², which makes 0.69 of the added species per nm². This is one patch of 1.5 nm² of one glass, whose sites differ from each other and from other patches'. It has strained small rings, and hollows about 5 Å deep. Its two silanols are a vicinal pair, with no hydrogen bond. One top Si is strongly flattened, and may be unusually reactive. The clean face is metastable, as a rearranged form of a slab of 95 atoms lies about 2.4 eV lower in r²SCAN+rVV10.", "definition": "A binding energy is the energy that takes one electron out of that atom's core shell, with the other electrons relaxed and the nuclei held, as in the main line of an X-ray photoelectron spectrum (XPS). It counts from the clean face's vacuum level, with the substrate's own lines held where they are on the clean face, as spectra are aligned in practice. A measured spectrum counts from the sample's Fermi level, and so lies several eV lower, so it's the distances between the lines here, the substrate's included, that compare with one. A shift is this line less the other, so that a positive one is a higher binding energy. Its initial-state part is the change in the depth of the shell's Kohn–Sham level without a hole, and its final-state part is the rest, which is negative where the hole is better screened. Satellites, multiplets and vibrations are left out.", "method": "Plane-wave PAW DFT in VASP 6.6.1, in r²SCAN, HSE06 and PBEsol, all on that one structure, with a cutoff of 450 eV, real-space projectors, Gaussian smearing of 0.05 eV, the Γ point, and the Coulomb kernel cut off across the vacuum. The PAW files are O, Si_GW, H and F. Each energy is the difference of two self-consistent total energies, with and without the hole (ΔSCF). The hole is spherical and has no spin, and the rest of the core is frozen. The runs have no spin. The electron leaves the slab. Our own classical correction turns the thin slab, with a hole in every cell, into a thick solid with one hole. It treats the hole as a charge in a layered dielectric (after Komsa and Pasquarello, Phys. Rev. Lett. 110, 095505, 2013), whose permittivity is the slab's own answer to a field in r²SCAN. With a hole the bands' fillings are held, with few or no empty bands, so VASP's warnings of too few bands and of their order are expected. The energy is minimised until a step gains under 3 meV, or for at most 16 steps (twice, if those still gain over 30), in PBEsol from the ground state's orbitals, and then in each other functional from the last one's. That aims at the state which grows out of the ground state, though where the hole pulls an empty level down, electrons can drift into it. Charges are Bader's, from critic2, and count the hole's own. They're only a rough guide to a shift, since a hole makes its atom's basin swell, and the border between two atoms of one element moves easily. So a species' gain of Bader electrons overstates what the hole draws from the slab, most of all where its atom is bonded to the surface. A bond here is a distance within about 0.4 Å of the sum of two covalent radii.", "scale": "The calculation gives only differences, so each functional is made to match one measured line of each element, which no shift depends on: Si 2p3/2 at 107.1 eV in SiH4 gas (our estimate from the 107.3 eV that Ozaki et al., 2016 give for Si 2p, which we take for the doublet's centre); F 1s at 694.31 eV in HF gas (as given by Beach, 1985); O 1s at 539.9 eV in H2O gas (as given by Ozaki et al., 2016).", "known_errors": "Our lab check was on OH, water and small molecules on oxides, half of them on TiO₂. r²SCAN missed 14 measured shifts between two lines of one element in one sample by 0.30 eV on average, or 11% of their mean size (HSE06 by 0.31 eV and PBEsol by 0.29 eV), and by 1.1 at most, and had the right sign in 14 of the 14 of 0.2 eV or more. It missed 4 distances between lines of unlike elements by 0.34 eV on average, or 0.16% (HSE06 by 0.26 eV and PBEsol by 0.53 eV), and by 0.5 at most. That met our own marks. It had no case like this one, with such a species on this sort of substrate, so these values' errors may be larger. On the molecules by which we chose the PAW files, r²SCAN's shifts differed on average from those of all-electron PySCF, whose whole core relaxes, by 0.18 eV for Si (7%; 6 molecules; 0.11 eV in the final-state part alone), 0.03 eV for F (3%; 8 molecules; 0.01 eV in the final-state part alone) and 0.03 eV for O (2%; 8 molecules; 0.05 eV in the final-state part alone). In tests on a few insulators and semiconductors, a line moved by 0.03 eV on average and 0.16 at most with the holes twice as far apart, at the same coverage (21 holes, in PBEsol); by 0.03 eV on average and 0.10 at most with a thicker slab (9 holes, in PBEsol); by 0.01 eV on average and 0.08 at most with a finer k-mesh (15 holes, in PBEsol); by 0.03 eV on average and 0.13 at most with a cutoff of 600 eV and exact projectors (9 holes, in r²SCAN). Between our thin slabs of one compound, the distance of the substrate's own lines from each other varies by up to about 0.4 eV (0.7 in SrTiO₃). No shift of a surface species from a free molecule was checked against measurements, and such a one also has the error of the face's vacuum level. The lines are for this coverage, and include the field of the species in the other cells. In three PBEsol tests outside metals, a quarter of the coverage moved a line by 0.14 to 0.37 eV, or 14 to 27% of the species' change to the vacuum level. A line also depends on its structure: bonds 0.02 Å shorter moved one molecule's Hf 4f by 0.22 eV.", "substrate": {"about": "Its own lines are of a hole on one atom near the clean slab's middle, which is only 5 Å under its outermost atoms, moved by their initial-state shifts to the mean of that element's atoms there.", "binding_energy_eV": {"Si 2p3/2": {"r²SCAN": 108.81, "HSE06": 108.85, "PBEsol": 108.57}, "O 1s": {"r²SCAN": 538.17, "HSE06": 538.16, "PBEsol": 538.18}}, "standard_deviation_of_those_atoms'_levels_in_r²SCAN_eV": {"Si": 0.18, "O": 0.16}, "electronic_permittivity_in_the_slab's_middle_in_r²SCAN": 2.3, "change_of_the_vacuum_level_from_the_clean_face's_in_r²SCAN_eV": 0.14}, "lines": [{"line": "Si 2p3/2", "atom": "Si1", "which_is": "Si in F3Si, bonded to 3 F, and to O of the surface", "atoms_like_it_with_itself": 1, "bond_lengths_ang": {"F": [1.56, 1.57, 1.58], "surface O": [1.57]}, "height_over_the_clean_face's_outermost_heavy_atom_ang": -0.2, "binding_energy_eV": {"r²SCAN": 110.54, "HSE06": 110.62, "PBEsol": 110.22}, "shifts": [{"from": "the substrate's own line", "eV": {"r²SCAN": 1.73, "HSE06": 1.77, "PBEsol": 1.65}, "initial-state_part_in_r²SCAN_eV": 0.92, "final-state_part_in_r²SCAN_eV": 0.81}, {"from": "free SiF4's Si bonded to 4 F", "eV": {"r²SCAN": -1.33, "HSE06": -1.35, "PBEsol": -1.37}, "initial-state_part_in_r²SCAN_eV": -0.08, "final-state_part_in_r²SCAN_eV": -1.25}], "in_r²SCAN": {"bader_charge_without_and_with_the_hole_e": [3.27, 3.61], "species'_gain_of_bader_electrons_with_the_hole": 0.26, "correction_for_the_hole's_images_already_included_eV": 2.28}}, {"line": "F 1s", "atom": "F2", "which_is": "F, bonded to Si of the surface", "atoms_like_it_with_itself": 1, "bond_lengths_ang": {"surface Si": [1.57]}, "height_over_the_clean_face's_outermost_heavy_atom_ang": -0.1, "binding_energy_eV": {"r²SCAN": 692.76, "HSE06": 692.73, "PBEsol": 692.71}, "shifts": [{"from": "free SiF4's F bonded to Si", "eV": {"r²SCAN": -1.81, "HSE06": -1.82, "PBEsol": -1.81}, "initial-state_part_in_r²SCAN_eV": -0.6, "final-state_part_in_r²SCAN_eV": -1.21}], "in_r²SCAN": {"bader_charge_without_and_with_the_hole_e": [-0.83, 0.01], "species'_gain_of_bader_electrons_with_the_hole": 0.16, "correction_for_the_hole's_images_already_included_eV": 2.25}}, {"line": "F 1s", "atom": "F3", "which_is": "F in F3Si, bonded to Si", "atoms_like_it_with_itself": 3, "bond_lengths_ang": {"Si": [1.57]}, "height_over_the_clean_face's_outermost_heavy_atom_ang": -1.3, "binding_energy_eV": {"r²SCAN": 693.29, "HSE06": 693.24, "PBEsol": 693.17}, "shifts": [{"from": "free SiF4's F bonded to Si", "eV": {"r²SCAN": -1.28, "HSE06": -1.31, "PBEsol": -1.36}, "initial-state_part_in_r²SCAN_eV": 0.03, "final-state_part_in_r²SCAN_eV": -1.31}], "in_r²SCAN": {"bader_charge_without_and_with_the_hole_e": [-0.83, -0.01], "species'_gain_of_bader_electrons_with_the_hole": 0.1, "range_of_the_like_atoms'_initial-state_shifts_from_this_one_eV": [-0.12, 0.11], "correction_for_the_hole's_images_already_included_eV": 2.21}}, {"line": "Si 2p3/2", "atom": "Si4", "which_is": "surface Si bonded to 3 O, and to F of the species", "atoms_like_it_with_itself": 1, "bond_lengths_ang": {"O": [1.61, 1.61, 1.63], "species F": [1.57]}, "height_over_the_clean_face's_outermost_heavy_atom_ang": -1.5, "binding_energy_eV": {"r²SCAN": 109.38, "HSE06": 109.44, "PBEsol": 109.12}, "shifts": [{"from": "the substrate's own line", "eV": {"r²SCAN": 0.57, "HSE06": 0.59, "PBEsol": 0.55}, "initial-state_part_in_r²SCAN_eV": 0.26, "final-state_part_in_r²SCAN_eV": 0.31}], "in_r²SCAN": {"bader_charge_without_and_with_the_hole_e": [3.24, 3.54], "correction_for_the_hole's_images_already_included_eV": 2.14}}, {"line": "O 1s", "atom": "O5", "which_is": "surface O bonded to Si, and to Si of the species", "atoms_like_it_with_itself": 1, "bond_lengths_ang": {"Si": [1.62], "species Si": [1.57]}, "height_over_the_clean_face's_outermost_heavy_atom_ang": -0.9, "binding_energy_eV": {"r²SCAN": 538.93, "HSE06": 538.9, "PBEsol": 538.9}, "shifts": [{"from": "the substrate's own line", "eV": {"r²SCAN": 0.77, "HSE06": 0.74, "PBEsol": 0.72}, "initial-state_part_in_r²SCAN_eV": 0.49, "final-state_part_in_r²SCAN_eV": 0.28}], "in_r²SCAN": {"bader_charge_without_and_with_the_hole_e": [-1.62, -0.89], "correction_for_the_hole's_images_already_included_eV": 2.22}}], "agreement_of_the_functionals": {"shifts_whose_sign_they_agree_on": 6, "shifts_whose_sign_they_disagree_on": 0, "their_mean_span": "0.06 eV, or 5% of the shifts' mean size"}, "clean_face's_top_atoms'_binding_energies_in_r²SCAN_eV": ["O bonded to H and Si, 0.3 Å deep: 538.64", "Si bonded to 4 O, 1.1 Å deep: 109.34", "O bonded to 2 Si, 1.6 Å deep: 537.91"], "structure": {"about": "In Å, with z along the outward normal. The atoms with lines are numbered, and the rest of the species and the slab's nearest atoms follow.", "cell_ang": [[12.048, 0.0, 0.0], [-0.184, 12.041, 0.0], [0.0, 0.0, 21.0]], "atoms": ["Si1 0.00 0.00 0.00", "F2 2.82 3.22 0.11", "F3 0.73 -0.94 -1.03", "Si4 2.00 3.06 -1.23", "O5 -1.01 1.00 -0.68", "F 1.07 0.77 0.85", "F -0.76 -0.99 0.97", "O 2.58 4.13 -2.28", "O 0.48 3.50 -0.94", "Si -2.24 1.93 -1.20", "O 2.21 1.53 -1.75", "H -0.82 -2.81 0.31", "O -3.61 1.23 -0.71", "O -2.21 1.82 -2.85", "O -2.00 3.45 -0.62", "O -0.94 -3.72 0.04", "O -0.11 0.36 -3.52", "Si 2.27 4.57 -3.80", "O 0.87 -2.01 -3.86", "Si 3.23 0.77 -2.79", "Si -0.80 4.51 -1.07", "O 1.65 -3.98 -0.59", "H 3.76 -5.67 0.16", "O 4.20 1.92 -3.35", "O -0.13 2.99 -3.72", "Si -0.99 1.64 -3.92", "O -1.69 -2.06 -3.09", "Si 0.98 -0.48 -4.37", "O 3.88 -2.24 -0.36", "Si -0.43 -2.97 -3.61", "O 2.16 3.26 -4.74"]}, "run_times": ["the ground state of a slab in VASP, in PBEsol and then r²SCAN and then HSE06, with its answer to a field (100 atoms): 708 s on 16 vCPUs (Intel Xeon).", "a core hole of a slab in VASP, in PBEsol and then r²SCAN and then HSE06, 5 runs (100 atoms): 491 to 671 s each on 16 vCPUs (AMD EPYC, Intel Xeon)."]}